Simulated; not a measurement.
{"formula": "CaMgAuAl", "space_group": "C2/m", "property": "electric field gradients and quadrupole couplings", "method": {"name": "r²SCAN", "program": "dft", "known_error": "These runs use's own PAW data, which differ from the ground state's."}, "notes": ["The gradients are for atoms at rest. Vzz is the tensor's principal value of largest size. A coupling is the size of eQVzz/h, for the isotope's tabulated quadrupole moment Q (Stone, IAEA, INDC(NDS)-0833, 2021).", "Spin–orbit coupling is left out, which can move the gradients at and beside Au. In our tests it moved some heavy elements' by next to nothing, and Bi's in Bi₂Se₃ by over half."], "caution": "Some of these results are doubtful; see the notes after them.", "structure": {"cell": {"a": 10.405, "b": 4.431, "c": 7.636, "beta": 93.33}, "sites": [["Ca", "4i", 0.0639, 0, 0.2647], ["Mg", "4i", 0.3445, 0, 0.0589], ["Au", "4i", 0.2209, 0, 0.7254], ["Al", "4i", 0.3554, 0, 0.4444]], "relaxed_in": "r²SCAN", "starting_structure": "a calculated one from the Open Quantum Materials Database"}, "values": {"sites": {"Ca": {"Vzz_1e21_V_per_m2": 2.72, "asymmetry": 0.71, "isotope": "43Ca", "quadrupole_coupling_size_MHz": 2.68, "highest_NQR_line_MHz": 0.544}, "Mg": {"Vzz_1e21_V_per_m2": 1.43, "asymmetry": 0.68, "isotope": "25Mg", "quadrupole_coupling_size_MHz": 6.9, "highest_NQR_line_MHz": 1.93}, "Au": {"Vzz_1e21_V_per_m2": 14.3, "asymmetry": 0.65, "Vzz_axis": "at 63° to its shortest bond (to Al)", "isotope": "197Au", "quadrupole_coupling_size_MHz": 190, "highest_NQR_line_MHz": 101}, "Al": {"Vzz_1e21_V_per_m2": 1.63, "asymmetry": 0.23, "isotope": "27Al", "quadrupole_coupling_size_MHz": 5.78, "highest_NQR_line_MHz": 1.72}}}, "ground_state": {"method": "r²SCAN", "program": "dft", "energy_above_hull_meV_per_atom": 22, "magnetic_order": "none"}, "notes_on_the_results": {"notes": ["By Löwdin's projections in the DFT code, Au's d orbitals hold 9.65 electrons, and dxy + dx²−y² − (dxz + dyz)/2 − dz² is −0.01, with z along the axis of Vzz. These counts move charge from anions to cations, so they compare only between sites with like neighbours, and to about 0.03 electron. A positive imbalance makes Vzz more positive, but uneven p orbitals, which aren't counted, often outweigh it.", "The gradient at Au is less sure than the known error says. Those of linear gold(I) were 11 to 38% too small, and those of square-planar gold(III) up to 1.9 mm/s off, most of all where the measured one is near zero.", "At Ca, Mg and Al, a coarser mesh of k-points may change the gradient by up to a quarter, or by 0.04 × 10²¹ V/m² where it is small."]}, "run_times": {"this_property": ["r²SCAN single point with electric field gradients (8 atoms, 2,304 k-points): 85 s on 16 vCPUs (Intel Xeon).", "r²SCAN single point with electric field gradients on a coarser k-mesh as a check (8 atoms, 1,080 k-points): 47 s on 4 vCPUs (Intel Xeon).", "r²SCAN single point (8 atoms, 576 k-points): 11 s on 16 vCPUs (AMD EPYC).", "Together these used 29 vCPU-minutes."]}}